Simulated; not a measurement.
{"property": "local vibrational modes of a defect", "host": "bulk 2H-MoS₂", "formula": "MoS2", "defect": "N on a site of S paired with O on a site of S", "symbol": "N_S–O_S", "charge": "-1", "space_group_of_the_host": "P6_3/mmc", "series": ["Local modes of N on a site of S paired with another defect, in bulk 2H-MoS₂", "Local modes of N_S–O_S in bulk 2H-MoS₂, by charge", "Local modes of N_S–O_S(-1) across hosts"], "method": "Every value is calculated by DFT, and not measured, in the plane-wave PAW program VASP 6.6.1, and is in the meta-GGA r²SCAN unless it's under another method's name. The cell has 72 sites, on the measured lattice (Physical Review B 65, 0921051, 2002), with one mean-value k-point, a cutoff of 500 eV and the PAW files Mo_sv_GW, N_GW_new, O_GW_new and S_GW. Its charge has a uniform background, and its forces no correction for that. Each run began with a rough one in PBEsol, from neutral atoms, whose mismatch in charge can set off a BRMIX warning there. The form and spin that it starts from were the lowest at this charge in HSE06, in a search of many sites, shapes and spins in our DFT code, on an earlier build, in which this charge is stable for some Fermi levels. That leaves out states whose carrier spreads into the host's bands. Such a search misses a lower form in about 4% of cases. r²SCAN relaxed that start, and moved each light atom (N#1 and O#2) by ±0.02 Å along three axes. The other force constants began as the perfect supercell's in r²SCAN, with guessed springs for new bonds. Those that a local mode needs were then calculated, by further moves along it, until at least 95% of it lay along calculated moves. That analysis is by our own code. To compare methods, the screened hybrid HSE06 and the GGAs PBEsol and RPBE were each set to relax the defect in that cell, and to move it there along the highest of those modes, up to three (only the highest of a degenerate set), allowing for a small change in their shape. All keep that one lattice. Each method's own would change its values. There is no dispersion term, spin–orbit coupling, temperature or zero-point expansion of the lattice.", "lab_check": "For modes of heavier atoms, r²SCAN passed a check against 45 measured lines in semiconductors, with none in an oxide. It found no mode for one. Its harmonic values of the rest were 2.0% off on average and 9% at worst, and its changes between defects in one host were 8% off, with the right sign in 269 of the 270 that were over 3%. HSE06 was about 2% off, and PBEsol and RPBE 3 to 4% too low. Over both H and heavier atoms, 45 isotope shifts were 4.6% off. Most of the measured lines were read in abstracts, reviews and tables, and no mode in a gap of the host's bands was among them.", "known_error": "In 95 defects in oxides, nitrides and other crystals with wide gaps, a cell of about twice this size changed local modes by 0.5% on average and 2.6% at most, but for one that relaxed otherwise. A 2×2×2 k-mesh changed those of about 120 defects by 0.2% on average and 3% at most. Harder PAW files at 950 eV changed 115 defects' modes by 0.5% on average and 7% at most. Moving every atom changed three defects' by at most 0.2%. A mode near a band's edge can count as local in one cell and not in another, and one can be missed if it's weakly localised, above all in a gap, or if it lies mostly on a displaced neighbour. Under 1,000 cm⁻¹ HSE06's values, which come from its forces, are now and then rough. ", "definitions": "A local mode here lies outside the perfect crystal's phonon bands (over 1% above their top, or in a gap and 2.5% clear of them), and has at least 30% of its kinetic energy on the light atoms and their neighbours. The defect's other atoms may have modes of their own, which are given apart, and only where they were calculated and lie over 2% above the bands. The point group is that of the atoms within about 3 Å of the defect, to 0.05 Å. Modes that it makes degenerate are given as one, at their mean, since the cell's shape and its k-points can split them, and can lower the point group too. Wavenumbers are harmonic unless they're called anharmonic, and are for each element's commonest isotope. Whether a mode shows in infrared absorption or Raman scattering isn't calculated. A light atom's force constants and own wavenumbers are with every other atom held, along its three principal axes, and aren't lines of a spectrum. Its quartiles are those of the wavenumbers among which its kinetic energy along that axis is shared once all atoms move. Inside the host's bands these are rough, since they rest mostly on the perfect crystal's force constants, and are no sharp lines. A small v is a vacancy.", "structure_in_r²SCAN": {"shape": "One N lies 0.41 Å from a 3-fold site of S, with 3 Mo at 2.02 Å and 1 O at 2.38 Å. One O lies 0.32 Å from a 3-fold site of S, with 3 Mo at 2.08 Å and 1 N at 2.38 Å. Those two atoms are 2.38 Å apart.", "point_group": "C3v", "atoms_Å": {"N#1": "0.000 0.000 0.000", "O#2": "0.000 -0.001 2.384", "Mo#3": "1.441 0.829 1.142", "Mo#4": "-0.002 -1.663 1.140", "Mo#5": "-1.444 0.828 1.141"}, "largest_force_left_eV/Å": 0.01}, "electrons_in_r²SCAN": {"net_spin_μB": 0, "least_gap_within_one_spin_at_the_k_point_eV": 1.23, "energies_of_other_net_spins_above_it_unrelaxed_eV": {"2 μB": 1.23}}, "top_of_the_host's_phonon_bands_in_r²SCAN": "476 cm⁻¹, from the force constants of a perfect cell of 120 sites. Those lack the long-range field of the longest longitudinal optical waves, which may lie higher, or in a gap. Without that field a gap among the optical bands can also close, and a mode in it then isn't listed.", "local_modes": [{"r²SCAN_wavenumber_cm⁻¹": 696, "degeneracy": 1, "lies": "46% above the host's phonon bands", "motion": "It's shared by N#1 and O#2.", "shares_of_its_kinetic_energy": {"N#1": 0.56, "O#2": 0.42}, "moves_for_a_longest_of_1": {"N#1": "0.00 0.00 -1.00", "O#2": "0.00 0.00 0.81"}, "changes_of_bonds_with_those_moves": {"N#1–Mo#4": 0.6, "N#1–Mo#3": 0.6, "N#1–Mo#5": 0.6, "N#1–O#2": 1.81, "O#2–Mo#4": 0.51, "O#2–Mo#3": 0.51, "O#2–Mo#5": 0.51}, "direction_of_N#1's_move": "0° from the c axis", "isotopes_in_r²SCAN": [{"change": "¹⁵N in place of ¹⁴N at N#1", "wavenumber_cm⁻¹": 684, "shift_cm⁻¹": -12.7}, {"change": "¹⁸O in place of ¹⁶O at O#2", "wavenumber_cm⁻¹": 681, "shift_cm⁻¹": -15.3}], "by_method_cm⁻¹": {"r²SCAN": 696, "HSE06": 713, "PBEsol": 683, "RPBE": 666}, "methods'_range_as_%_of_their_mean": 6.8}, {"r²SCAN_wavenumber_cm⁻¹": 542, "degeneracy": 2, "split_in_this_cell_into_cm⁻¹": [545, 540], "lies": "14% above the host's phonon bands", "shares_of_its_kinetic_energy": {"N#1": 0.87, "O#2": 0.03, "Mo#4": 0.03, "Mo#3": 0.03, "Mo#5": 0.03}, "isotopes_in_r²SCAN": [{"change": "¹⁵N in place of ¹⁴N at N#1", "wavenumber_cm⁻¹": 527, "shift_cm⁻¹": -15.7}, {"change": "¹⁸O in place of ¹⁶O at O#2", "wavenumber_cm⁻¹": 542, "shift_cm⁻¹": -0.9}], "by_method_cm⁻¹": {"r²SCAN": 545, "HSE06": 552, "PBEsol": 538, "RPBE": 530}, "methods'_range_as_%_of_their_mean": 4.0}, {"r²SCAN_wavenumber_cm⁻¹": 532, "degeneracy": 1, "lies": "12% above the host's phonon bands", "motion": "It's shared by N#1 and O#2.", "shares_of_its_kinetic_energy": {"O#2": 0.42, "N#1": 0.3, "Mo#4": 0.07, "Mo#3": 0.06, "Mo#5": 0.06}, "moves_for_a_longest_of_1": {"N#1": "-0.02 -0.08 0.90", "O#2": "-0.01 -0.01 1.00", "Mo#3": "0.00 0.00 -0.16", "Mo#4": "0.00 0.01 -0.16", "Mo#5": "0.01 0.00 -0.16"}, "changes_of_bonds_with_those_moves": {"N#1–Mo#4": -0.68, "N#1–Mo#3": -0.55, "N#1–Mo#5": -0.59, "O#2–Mo#4": 0.68, "O#2–Mo#3": 0.7, "O#2–Mo#5": 0.69}, "direction_of_O#2's_move": "1° from the c axis", "isotopes_in_r²SCAN": [{"change": "¹⁵N in place of ¹⁴N at N#1", "wavenumber_cm⁻¹": 527, "shift_cm⁻¹": -5.7}, {"change": "¹⁸O in place of ¹⁶O at O#2", "wavenumber_cm⁻¹": 519, "shift_cm⁻¹": -13.6}], "by_method_cm⁻¹": {"r²SCAN": 532, "HSE06": 548, "PBEsol": 520, "RPBE": 514}, "methods'_range_as_%_of_their_mean": 6.4}], "light_atoms_in_r²SCAN": [{"atom": "N#1", "neighbours_Å": {"Mo#4": 2.017, "Mo#3": 2.017, "Mo#5": 2.018, "O#2": 2.384}, "principal_axes": [{"axis": "0.00 0.00 1.00", "force_constant_eV/Å²": 19.2, "own_wavenumber_cm⁻¹": 610, "quartiles_cm⁻¹": [530, 700, 700]}, {"axis": "1.00 0.08 -0.01", "force_constant_eV/Å²": 14.1, "own_wavenumber_cm⁻¹": 523, "quartiles_cm⁻¹": [540, 540, 540]}, {"axis": "-0.08 1.00 0.00", "force_constant_eV/Å²": 13.9, "own_wavenumber_cm⁻¹": 519, "quartiles_cm⁻¹": [540, 540, 540]}]}, {"atom": "O#2", "neighbours_Å": {"Mo#4": 2.076, "Mo#3": 2.076, "Mo#5": 2.077, "N#1": 2.384}, "principal_axes": [{"axis": "0.00 0.00 1.00", "force_constant_eV/Å²": 20.1, "own_wavenumber_cm⁻¹": 584, "quartiles_cm⁻¹": [530, 530, 700]}, {"axis": "0.99 0.14 0.00", "force_constant_eV/Å²": 10.9, "own_wavenumber_cm⁻¹": 430, "quartiles_cm⁻¹": [450, 450, 450]}, {"axis": "-0.14 0.99 0.00", "force_constant_eV/Å²": 10.8, "own_wavenumber_cm⁻¹": 428, "quartiles_cm⁻¹": [440, 440, 440]}]}], "bonds_by_method_Å": {"mean from N#1 to Mo#4, Mo#3 and Mo#5": {"r²SCAN": 2.017, "HSE06": 2.006, "PBEsol": 2.015, "RPBE": 2.03}, "mean from O#2 to Mo#4, Mo#3 and Mo#5": {"r²SCAN": 2.077, "HSE06": 2.064, "PBEsol": 2.076, "RPBE": 2.094}}, "host_crystal": {"primitive_cell_Å": ["3.1690 0.0000 0.0000", "-1.5845 2.7444 0.0000", "0.0000 0.0000 12.3240"], "supercell_matrices": {"72 sites": [[2, 4, 0], [2, -2, 0], [-1, 0, -1]]}}, "run_times": ["r²SCAN relaxation, force constants and local modes, in VASP, in the small cell (72 atoms): 4,754 s on 16 vCPUs (AMD EPYC).", "HSE06 relaxation and displacements, in VASP, in the small cell (72 atoms): 5,204 s on 32 vCPUs (Intel Xeon).", "PBEsol relaxation and displacements, in VASP, in the small cell (72 atoms): 722 s on 16 vCPUs (AMD EPYC).", "RPBE relaxation and displacements, in VASP, in the small cell (72 atoms): 988 s on 16 vCPUs (AMD EPYC).", "r²SCAN single point at another spin, in VASP, in the small cell (72 atoms): 647 s on 16 vCPUs (AMD EPYC)."]}